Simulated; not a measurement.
{"step": "COOH* → CO* + OH*", "face": "ZrSi₂(021)", "about": "Part of a network of reactions for the thermal atomic layer deposition of ZrSi2 on itself. The slab was cut from the crystal at rev-vdW-DF2's lattice (a = 3.698, b = 14.789, c = 3.674 Å), and is 8.9 Å thick, with its lowest 56% of atoms held and Si outermost. In rev-vdW-DF2 it had the lowest surface energy, by only 2.8%, of 36 endings of 9 low-index faces that aren't polar, each in its smallest cell, at chemical potentials midway between those of the film's equilibria with its two neighbouring solids. In rev-vdW-DF2's tests of this slab with Cl, CO and an adatom, a finer k-mesh than the energies' moved an energy of adsorption by up to 0.02 eV (1.3%), a wider cell (where the site was the same) by 0.03 eV (2.3%), and more held layers by 0.10 eV (7.1%), where the percentages are of those energies' mean size. By rev-vdW-DF2's static energies this ending would take up more Si even at the film's Si-poor limit, so a lone fragment here binds to a face that would probably be partly covered.", "method": "Plane-wave PAW DFT in our DFT code. rev-vdW-DF2 made the structures and vibrations, from starts that learned potentials proposed, and r²SCAN+rVV10, optB88-vdW and RPBE are single points on those structures. optB88-vdW is close kin to rev-vdW-DF2, so their agreement shows little, and RPBE has no dispersion, so it binds large fragments too weakly. A star marks what is adsorbed. Each fragment is alone in its cell on a clean face, where a film that grows is crowded and rough. Energies are electronic, with no zero-point energy unless they say so. The slab is Zr18Si36, with its lowest 30 atoms held, in a cell of 0.92 nm² by 25 Å, with a dipole correction. Its k-mesh is 2×2 shifted for structures and 3×3 for energies, which are extrapolated from a Gaussian smearing of 0.2 eV. Each energy had a search for lower electronic states. rev-vdW-DF2's also tested for a magnet, and the other methods have spin only where it found one. Wavenumbers are with the slab held still, so by the reduced mass the stretch of a bond to one of its atoms is too low, by up to about half where that atom is much the lighter. Reactants and products are each at their lowest found, and apart, from runs that aren't among those timed here. Atoms count as bonded within 1.22 times the sum of their covalent radii plus 0.1 Å, and hollows of different stacking aren't told apart.", "search": "The learned potential PET-MAD began 18 scans and 40 guesses with the bonds half made, and refined the lowest, which it also tried at 24 other places. Another learned potential climbed from 32 copies of the lowest tops. DFT tried 3 of the lowest paths, and a lower one may exist. Moves between sites and conformers are taken to be faster than the step. One calculator jumped between all these structures, which is the likely cause of any warning on its trajectory's energy.", "known_errors": ["Against 15 barriers of small molecules on Ru, Rh, Ir and NiAl, derived from measurements (three are those of functionals that match molecular beams, one of them RPBE), the mean absolute error was 0.41 eV (46% of the mean size) in rev-vdW-DF2, 0.50 (55%) in r²SCAN+rVV10, 0.35 (39%) in optB88-vdW and 0.16 (18%) in RPBE. On average rev-vdW-DF2 put the 7 from the gas 0.56 eV (77%) too low, the 5 splittings on the surface 0.29 eV (31%) too low and the 3 recombinations 0.28 eV (22%) too high. In rev-vdW-DF2, 29 differences between them of over 0.2 eV (0.87 on average) were 58% off, and 86% had the right sign. So rev-vdW-DF2 missed our pass mark (0.2 eV and 25%, with differences under 50% off and 85% right in sign). RPBE met it. Trends between faces are barely tested. No measured case had a halogen, a precursor or a large ligand, or was on Mo or a silicide.", "A random 162 steps were searched again on PET-MAD alone, about three times as hard and from another seed. In rev-vdW-DF2 its top was over 0.1 eV lower (about 14% of a typical barrier) in 24, and that much higher in 11. Only 10 of the lower ones were converged saddles that lead to the products, and those were at most 0.5 eV lower.", "As a test of the program alone, VASP made r²SCAN+rVV10 single points on the same structures for 1099 steps of smaller fragments without spin. Its barriers differed from our DFT code's by a mean 0.004 eV (0.6% of their mean size), and by at most 0.03."], "outcome": "The top is a saddle that was converged on DFT's forces, with a negative curvature along its mode. DFT relaxations from its two sides gave the structures before and after it. Those could stop at 0.05 eV/Å, so either may be a shelf and no true minimum.", "top_above_the_reactants_eV": {"rev-vdW-DF2": 0.75, "r²SCAN+rVV10": 0.84, "optB88-vdW": 0.67, "RPBE": 0.74, "range": "0.17 eV, 23% of their mean size (0.17 eV without RPBE)"}, "reaction_energy_eV": {"rev-vdW-DF2": -0.75, "r²SCAN+rVV10": -0.71, "optB88-vdW": -0.81, "RPBE": -0.7, "range": "0.11 eV, 15% of their mean size (0.10 eV without RPBE)", "signs": "agree"}, "rates": {"about": "By transition-state theory, at kT/h over the highest in free energy of the top and the two sides, with no tunnelling, diffusion or count of equivalent paths. Where two fragments meet, a constant is per site, and is to be multiplied by both coverages. The adsorbate's atoms vibrate harmonically on a rigid slab, with imaginary modes and those under 50 cm⁻¹ raised to that, which understates the entropy of what is loosely bound.", "°C": [200, 300, 400], "forward": {"rev-vdW-DF2_zero_point_change_to_the_top_eV": -0.13, "rev-vdW-DF2_prefactor_over_the_top_at_300_°C_per_s": "6.0e+13", "log10_rate_constant_per_s": {"rev-vdW-DF2": [7.0, 8.3, 9.3], "r²SCAN+rVV10": [6.0, 7.5, 8.6], "optB88-vdW": [7.9, 9.0, 9.9], "RPBE": [7.2, 8.4, 9.4], "range": [1.9, 1.5, 1.3], "range_without_RPBE": [1.9, 1.5, 1.3]}}, "backward": {"rev-vdW-DF2_zero_point_change_to_the_top_eV": -0.05, "rev-vdW-DF2_prefactor_over_the_top_at_300_°C_per_s": "1.8e+13", "log10_rate_constant_per_s": {"rev-vdW-DF2": [-2.2, 0.6, 2.5], "r²SCAN+rVV10": [-2.8, 0.1, 2.1], "optB88-vdW": [-2.0, 0.7, 2.7], "RPBE": [-1.6, 1.1, 2.9], "range": [1.2, 1.0, 0.8], "range_without_RPBE": [0.8, 0.6, 0.6]}}}, "in_rev-vdW-DF2": {"apart": {"COOH*": "O to 1 Zr; C to 1 Si", "CO*": "C to 1 Zr", "OH*": "O to 1 Si and 1 Zr"}, "along_the_path": {"before": {"eV_against_the_top_on_the_structures_mesh": -0.45, "parting_C2–O3_Å": 1.43, "bonded": "C to 1 Si; O to 1 Zr"}, "top": {"eV_against_the_top_on_the_structures_mesh": 0.0, "parting_C2–O3_Å": 2.15, "bonded": "C to 1 Si; O to 1 Zr"}, "after": {"eV_against_the_top_on_the_structures_mesh": -0.04, "parting_C2–O3_Å": 2.61, "bonded": "C to 1 Si; O to 1 Zr"}}, "at_the_top": {"bonds_to_the_slab_Å": {"C2–Si(s)": [1.88], "O3–Zr(s)": [2.05]}, "own_bonds_Å": {"O1–C2": 1.15, "O3–H4": 0.97}, "bader_charge_e": -0.99, "bader_charges_e": {"O1": -1.07, "C2": 0.67, "O3": -1.15, "H4": 0.56}, "work_function_eV": {"clean": 4.95, "with_it": 4.7}, "d_band_centre_of_the_bonded_atoms_when_clean_eV": 1.31, "largest_move_of_a_slab_atom_Å": 0.36, "wavenumbers_cm-1": "174i 44 91 122 185 286 330 353 502 546 1962 3690", "structure_Å": "O1 0.00 0.00 2.33; C2 -0.26 0.17 1.22; O3 -2.03 1.37 1.09; H4 -2.42 1.72 1.91; Si(s) -0.17 0.10 -0.66; Zr(s) -2.56 1.71 -0.87"}}, "run_times": ["a search for a fragment's poses with the learned potential PET-MAD (58 atoms): 441 s on 16 vCPUs (AMD EPYC).", "a search for a step's saddles with the learned potential PET-MAD (58 atoms): 745 s on 16 vCPUs (Intel Xeon).", "rev-vdW-DF2 search for a saddle and its ends in our DFT code, with the learned potential PET-MAD choosing the steps, 2 runs (58 atoms): 251 to 280 s each on 16 vCPUs (AMD EPYC).", "rev-vdW-DF2 relaxation of a slab in our DFT code (54 atoms): 18 s on 16 vCPUs (AMD EPYC).", "rev-vdW-DF2 single point on a slab in our DFT code, with a search for lower electronic states, 3 runs (54 to 58 atoms): 11 to 178 s each on 16 vCPUs (AMD EPYC).", "r²SCAN+rVV10 single point on a slab in our DFT code, with a search for lower electronic states, 2 runs (54 to 58 atoms): 61 to 105 s each on 16 vCPUs (AMD EPYC, Intel Xeon).", "optB88-vdW single point on a slab in our DFT code, with a search for lower electronic states, 2 runs (54 to 58 atoms): 35 to 50 s each on 16 vCPUs (Intel Xeon).", "RPBE single point on a slab in our DFT code, with a search for lower electronic states, 2 runs (54 to 58 atoms): 16 to 39 s each on 16 vCPUs (AMD EPYC, Intel Xeon).", "searches for saddles and their ends with a learned potential, and not DFT (58 atoms): 32 s on one shared H100.", "rev-vdW-DF2 force constants of an adsorbate by finite differences in our DFT code (58 atoms): 189 s on 16 vCPUs (AMD EPYC)."]}